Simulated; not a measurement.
{"formula": "K3Sb(NO3)3F3", "space_group": "Cmc2_1", "property": "dielectric response", "method": {"name": "r²SCAN perturbation theory, at 0 K", "program": "dft", "known_error": "In our tests against measurements, in r²SCAN, electronic permittivities of main-group and closed-shell compounds were typically 4% too high (65 crystals)."}, "notes": ["The indices and the reflectance, at normal incidence, hold well below the gap and above the vibrations, and the polarisability is by Clausius and Mossotti's relation. A single permittivity is a mean over directions, and the single index and the reflectance follow from the mean electronic permittivity. The principal indices are listed lowest first, and the birefringence is their spread.", "Tensors have x along a and y in the plane of a and b, and a Born tensor is that of the atom at its site's listed position, with a row for each direction of the field. An element's sites are numbered in the structure's order.", "The listed frequencies are harmonic, at Γ and transverse, with each degenerate set given once, and a negative one is imaginary. Stability away from Γ wasn't calculated.", "The values leave out spin–orbit coupling.", "The remaining notes are on the crystal's structure and ground state.", "The gap in r²SCAN is typically 20 to 30% too narrow, by our tests."], "structure": {"cell": {"a": 11.363, "b": 13.875, "c": 7.232}, "sites": [["K", "4a", 0, 0.0998, 0], ["K", "8b", 0.2074, 0.323, 0.2771], ["Sb", "4a", 0, 0.3658, 0.8442], ["N", "4a", 0, 0.2008, 0.4794], ["N", "8b", 0.2375, 0.0533, 0.2589], ["O", "4a", 0, 0.2188, 0.3091], ["O", "8b", 0.0955, 0.1935, 0.5641], ["O", "8b", 0.1493, 0.0003, 0.2518], ["O", "8b", 0.18, 0.4686, 0.8707], ["O", "8b", 0.2465, 0.1258, 0.1593], ["F", "4a", 0, 0.4214, 0.0904], ["F", "8b", 0.1148, 0.2724, 0.9477]], "relaxed_in": "r²SCAN", "starting_structure": "a calculated one from the Materials Project"}, "values": {"static_permittivity": null, "electronic_permittivity": 2.33, "ionic_permittivity": null, "refractive_index": 1.53, "principal_refractive_indices": [1.485, 1.492, 1.597], "birefringence": 0.112, "reflectance_below_the_gap": 0.043, "electronic_polarisability_Å3_per_formula_unit": 20.9, "static_permittivity_tensor": null, "electronic_permittivity_tensor": [[2.55, 0, 0], [0, 2.21, 0], [0, 0, 2.23]], "born_charges_e": [{"site": "K1", "mean": 1.28, "tensor": [[1.35, 0, 0], [0, 1.25, 0.1], [0, 0.03, 1.25]]}, {"site": "K2", "mean": 1.25, "tensor": [[1.24, -0.04, -0.02], [-0.03, 1.29, 0.05], [-0.01, -0.09, 1.23]]}, {"site": "Sb", "mean": 3.43, "tensor": [[4.42, 0, 0], [0, 3.08, -0.3], [0, -0.37, 2.78]]}, {"site": "N1", "mean": 1.87, "tensor": [[2.82, 0, 0], [0, 0.12, -0.3], [0, -0.52, 2.68]]}, {"site": "N2", "mean": 1.87, "tensor": [[2.57, 0.44, 1.16], [0.81, 1.73, -0.59], [0.66, -0.88, 1.3]]}, {"site": "O1", "mean": -1.01, "tensor": [[-0.79, 0, 0], [0, -0.43, 0.15], [0, 0.35, -1.82]]}, {"site": "O2", "mean": -1.06, "tensor": [[-1.66, 0.15, -0.5], [0.08, -0.5, 0.03], [-0.52, 0.04, -1.03]]}, {"site": "O3", "mean": -1.09, "tensor": [[-1.68, -0.71, -0.25], [-0.72, -1.06, 0.01], [-0.08, 0.1, -0.54]]}, {"site": "O4", "mean": -1.16, "tensor": [[-1.95, -0.15, 0.71], [-0.33, -0.66, -0.17], [0.56, -0.23, -0.85]]}, {"site": "O5", "mean": -0.98, "tensor": [[-0.8, -0.07, -0.12], [-0.15, -1.24, 0.56], [-0.08, 0.62, -0.89]]}, {"site": "F1", "mean": -0.99, "tensor": [[-0.76, 0, 0], [0, -0.75, -0.45], [0, -0.24, -1.48]]}, {"site": "F2", "mean": -1.13, "tensor": [[-1.24, 0.51, -0.46], [0.5, -1.21, 0.42], [-0.26, 0.32, -0.93]]}], "infrared_active_frequencies_cm-1": [-40, 41, 53, 55, 56, 60, 61, 72, 75, 85, 85, 86, 91, 92, 97, 98, 103, 103, 106, 109, 115, 116, 119, 124, 126, 126, 127, 132, 134, 141, 142, 145, 146, 146, 148, 151, 154, 158, 166, 170, 174, 174, 175, 182, 203, 203, 213, 262, 263, 270, 291, 297, 471, 492, 504, 548, 562, 719, 719, 722, 722, 723, 730, 734, 737, 737, 820, 820, 821, 828, 828, 1073, 1073, 1073, 1090, 1090, 1332, 1353, 1353, 1392, 1402, 1404, 1453, 1453, 1465], "permittivity_that_each_adds": null, "other_optical_frequencies_cm-1": [-45, 48, 61, 75, 84, 88, 95, 110, 119, 121, 139, 147, 163, 165, 172, 212, 266, 479, 722, 730, 733, 821, 1072, 1345, 1405, 1471], "highest_polar_longitudinal_frequency_cm-1": 1480}, "ground_state": {"method": "r²SCAN", "program": "dft", "energy_above_hull_meV_per_atom": 52, "magnetic_order": "none"}, "notes_on_the_results": {"notes": ["The static permittivity is too unsure to count as a result. A vibration at Γ is imaginary, at 45i cm⁻¹, so in r²SCAN the crystal would distort, unless zero-point motion or heat holds it. The ions' response holds only at a minimum. Moving the atoms along the vibration at 45i cm⁻¹ would lower the space group to P2_1. From the electrons and the real vibrations alone, the static permittivity would be 8.38 along a, 6.69 along b and 5.14 along c, with a mean of 6.74. That leaves out a polar vibration that came out imaginary or at zero, so a real crystal's value may be far higher for a field along that vibration's dipole.", "The lowest optical vibration's kinetic energy is 82% O, and the highest one's 70% N and 30% O.", "By site, the lowest vibration's kinetic energy is 76% O2."]}, "run_times": {"this_property": ["r²SCAN DFPT Γ-point phonons, permittivity and Born charges with their ground state (38 atoms, 16 k-points, further k-points of its own for the field's response): 4.2 min on 4 vCPUs (AMD EPYC 9R45)."]}}